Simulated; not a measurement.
{"formula": "Ag3Au2Zn2", "space_group": "Immm", "property": "Bader charges", "method": {"name": "r²SCAN, with Bader's analysis of the density", "program": "our DFT code", "known_error": "In our tests on over 100 crystals, our DFT code's and VASP's mean charges of an element differed by 0.01 e in the median, and by about 0.3 e at most, in perchlorates, where our DFT code's match a calculation with all the electrons."}, "notes": ["Sites are numbered by element in the order of the structure's list, and are given only where an element's atoms differ by 0.05 e or more.", "A Bader charge is not an oxidation state: in a salt it's usually smaller, and in an alloy it also counts how the atoms share the space.", "Our own script averages the atoms' charges, and gives any maximum of the density on a bond between two like atoms of a non-metal or metalloid to those atoms.", "Electrons between the atoms, as in an electride, count as an atom's unless the density has a maximum there.", "The values leave out spin–orbit coupling."], "values": {"mean_charges_e": {"Ag": 0.01, "Au": -0.4, "Zn": 0.38}, "charges_of_unlike_sites_e": {"Ag1": 0.17, "Ag2": -0.07}, "mean_basin_volumes_Å3": {"Ag": 17.0, "Au": 19.6, "Zn": 13.3}}, "structure": {"cell": {"a": 2.896, "b": 4.234, "c": 19.045}, "sites": [["Ag", "2a", 0, 0, 0], ["Ag", "4j", 0.5, 0, 0.2911], ["Au", "4i", 0, 0, 0.4262], ["Zn", "4j", 0.5, 0, 0.1508]], "relaxed_in": "r²SCAN", "starting_structure": "a calculated one from the Alexandria database"}, "ground_state": {"method": "r²SCAN", "program": "our DFT code", "energy_above_hull_meV_per_atom": 61, "magnetic_order": "none"}, "run_times": {"this_property": ["Our DFT code, r²SCAN single point with Bader charges (7 atoms, 784 k-points): 31 s on 4 vCPUs (AMD EPYC)."]}}